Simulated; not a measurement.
{"formula": "Hf2ZrNi2AuZn3", "space_group": "Amm2", "property": "optical response and colour of a metal", "method": {"name": "r²SCAN", "program": "dft", "known_error": "In our tests on 21 metals, its reflectance near 633 nm missed the measured one by 4 percentage points in the median, but by 19 to 28 in copper, TiN and AuAl₂, and in an earlier test by 38 in VN."}, "notes": ["The spectrum is that of independent particles, without local fields or spin–orbit coupling. The free electrons' damping isn't calculated, but taken as 0.1 eV. The transitions between bands are smeared by 0.1 eV, and their lifetimes, which would smooth peaks and dips, are left out.", "A reflectance is a flat surface's at normal incidence, and the colour is that of its mirror reflection in daylight. They and ε are means over polarisations. The film is free-standing and has that mean ε, and the sunlight is AM1.5G. The sphere is far smaller than the wavelength, and a value for a range is a mean over photon energy.", "The lowest plasmon is taken as the first energy at which ε₁ rises through zero with an ε₂ under 2, or under 5 if that zero is sharp. The strongest peak of energy loss can lie far higher. Over 8 eV ε₁ often grazes zero, so the plasmon can be many eV wide, and another zero could have counted. Its energy hasn't been tested against measurement."], "values": {"unscreened_plasma_energy_of_free_electrons_eV": 3.62, "least_unscreened_plasma_energy_over_polarisations_eV": 2.42, "polarisation_of_plasmon_and_onset": "along a", "lowest_plasmon_eV": 14.14, "interband_onset_eV": null, "reflectance_percent": {"450 nm": 58, "550 nm": 60, "633 nm": 56, "650 nm": 54}, "permittivity_at_633_nm": {"ε1": 12, "ε2": 31}, "interband_ε2": {"0.5 eV": 74, "0.75 eV": 36, "1 eV": 22, "1.25 eV": 16, "1.5 eV": 21, "2 eV": 33, "3 eV": 13, "5 eV": 8.4}, "colour_CIELAB": {"L*": 82, "a*": -2, "b*": 2, "C*": 3}, "sunlight_absorbed_by_an_opaque_piece_percent": 43, "daylight_through_a_10_nm_film_percent": 15, "width_of_hyperbolic_range_eV": 0.0, "absorption_of_a_small_sphere_in_water_um2_per_um3": {"400 to 700 nm": 13, "700 to 1350 nm": 5.5}, "mean_interband_ε2_from_800_to_2500_nm": 29}, "structure": {"cell": {"a": 3.407, "b": 12.16, "c": 6.989}, "sites": [["Hf", "4d", 0, 0.2045, 0], ["Zr", "2a", 0, 0, 0.3866], ["Ni", "4e", 0.5, 0.1677, 0.2951], ["Au", "2a", 0, 0, 0.7967], ["Zn", "2b", 0.5, 0, 0.0741], ["Zn", "4e", 0.5, 0.14, 0.6569]], "relaxed_in": "r²SCAN", "starting_structure": "a calculated one from the Open Quantum Materials Database"}, "ground_state": {"method": "r²SCAN", "program": "dft", "energy_above_hull_meV_per_atom": 10, "magnetic_order": "none"}, "notes_on_the_results": {"notes": ["The free electrons' plasma energy is 3.62 eV (5.1 along a, 2.6 along b and 2.4 along c). The plasmon is given for light polarised along a, where the crystal conducts best. That polarisation's ε₁ first rises through zero at 1.41 eV, but with an ε₂ of 18 that is too damped to count as a plasmon. The lowest zero that is sharp, or has little loss, is the plasmon at 14.14 eV.", "Up to 8 eV, the mean ε₂ of the transitions between bands has local peaks of 33 at 2.1 eV and 9.1 at 5.6 eV. For light polarised along a, the ε₂ of the transitions between bands is already over 1 at 0.3 eV, the lowest energy that is looked at, so no onset is given. A clear window, in which it stays under 1 just above the plasmon, is looked for only where the plasmon lies under 5 eV.", "At 633 nm, depending on the polarisation, it reflects 54% along a, 56% along b and 59% along c, a contrast of 6 points by the unrounded values.", "Between 0.5 and 5 eV, a small sphere of it in water absorbs with its most prominent peak at 1.64 eV, where its cross-section for each volume is 6.3 μm² per μm³ and ε is 4.2 + 15i for the polarisation that absorbs most. By 5 eV that cross-section has risen further, to 56. The sphere's plasmon needs ε₁ near −3.5 and a small ε₂.", "From 1.03 eV to 1.41 eV, ε₁ is negative for one polarisation and positive for another, and that is the widest of several such stretches. But to count as hyperbolic it has to be larger in size than ε₂ in both, and no such range is 0.05 eV wide. Within that stretch it comes nearest at 1.18 eV, where ε is −6.2 + 16i along a, 6.4 + 16i along b and 6.8 + 18i along c."]}, "run_times": {"this_property": ["r²SCAN single point with independent-particle optics (9 atoms, 420 k-points, 210-point k-mesh for the optics, 149 bands, k·p interpolation between the k-points): 2.1 min on 4 vCPUs (AMD EPYC)."]}}